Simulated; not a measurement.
{"formula": "PmSCl", "space_group": "P2_1/c", "property": "electric field gradients and quadrupole couplings", "method": {"name": "r²SCAN+rVV10", "program": "our DFT code", "known_error": "In our tests on 74 crystals, 83 quadrupole couplings of various elements lay typically 10% from the measured ones, and within 25% four times in five, though small ones can be far off."}, "notes": ["The gradients are for atoms at rest. Vzz is the tensor's principal value of largest size. A coupling is the size of eQVzz/h, for the isotope's tabulated quadrupole moment Q (Stone, IAEA, INDC(NDS)-0833, 2021).", "Any hyperfine field from the 4f moments of Pm is left out.", "The remaining notes are on the crystal's structure and ground state.", "Pm is calculated as trivalent, with its 4f electrons held in the core, so their moment and levels are left out. Its PAW file is pslibrary's, regenerated with an added f projector that was set by agreement with VASP.", "The gap in r²SCAN+rVV10 is usually too narrow, but the 4f levels that are left out, above all Pr's and Tb's, can really lie inside a wide gap, and make the real one narrower still."], "caution": "Some of these results are doubtful; see the notes after them.", "values": {"sites": {"Pm": {"Vzz_1e21_V_per_m2": null}, "S": {"Vzz_1e21_V_per_m2": -0.98, "asymmetry": 0.94, "isotope": "33S", "quadrupole_coupling_size_MHz": 1.65, "highest_NQR_line_MHz": 0.939}, "Cl": {"Vzz_1e21_V_per_m2": -4.86, "asymmetry": 0.78, "Vzz_axis": "at 83° to its shortest bond (to Pm)", "isotope": "35Cl", "quadrupole_coupling_size_MHz": 9.6, "highest_NQR_line_MHz": 5.27}}}, "structure": {"cell": {"a": 6.762, "b": 6.857, "c": 6.926, "beta": 100.65}, "sites": [["Pm", "4e", 0.1898, 0.0439, 0.2921], ["S", "4e", 0.0635, 0.7426, 0.5116], ["Cl", "4e", 0.4334, 0.1557, 0.6708]], "relaxed_in": "r²SCAN+rVV10", "starting_structure": "a guess, made by putting other elements into another crystal's structure, and relaxing or resizing it with learned potentials"}, "ground_state": {"method": "r²SCAN+rVV10", "program": "our DFT code", "energy_above_hull_meV_per_atom": 7, "magnetic_order_without_4f_moments": "none"}, "notes_on_the_results": {"notes": ["In 10²¹ V/m², Vzz comes out as +6.69 (asymmetry 0.63) at Pm. That isn't given as a value, since the 4f electrons are frozen as a round shell, which leaves out their own gradient.", "By Löwdin's projections, Cl's p orbital along the axis of Vzz holds 1.90 electrons, and the two across it 1.79 each on average. These counts move charge from anions to cations, so they compare only between sites with like neighbours, and to about 0.03 electron. In our tests an imbalance of under 0.2 electron followed the gradient poorly.", "Where the asymmetry is near 1, Vzz's sign and axis say little."]}, "run_times": {"this_property": ["Our DFT code, r²SCAN+rVV10 single point with electric field gradients (12 atoms, 126 k-points): 13 s on 16 vCPUs (Intel Xeon).", "Our DFT code, r²SCAN+rVV10 single point (12 atoms, 126 k-points): 17 s on 16 vCPUs (Intel Xeon).", "Together these used 8.0 vCPU-minutes."]}}